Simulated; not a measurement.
{"formula": "LaMg3Pd2", "space_group": "P6/mmm", "property": "optical response and colour of a metal", "method": {"name": "r²SCAN", "program": "dft", "known_error": "In our tests on 21 metals, its reflectance near 633 nm missed the measured one by 4 percentage points in the median, but by 19 to 28 in copper, TiN and AuAl₂, and in an earlier test by 38 in VN."}, "notes": ["The spectrum is that of independent particles, without local fields or spin–orbit coupling. The free electrons' damping isn't calculated, but taken as 0.1 eV. The transitions between bands are smeared by 0.1 eV, and their lifetimes, which would smooth peaks and dips, are left out.", "A reflectance is a flat surface's at normal incidence, and the colour is that of its mirror reflection in daylight. They and ε are means over polarisations. The film is free-standing and has that mean ε, and the sunlight is AM1.5G. The sphere is far smaller than the wavelength, and a value for a range is a mean over photon energy.", "These are the figures of the magnetic order that is given, and can change much with that order. The plasma energy and colour can be far off if the moments are false. r²SCAN misplaces the f levels of La, so the transitions from or to them are unreliable.", "The lowest plasmon is taken as the first energy at which ε₁ rises through zero with an ε₂ under 2, or under 5 if that zero is sharp. The strongest peak of energy loss can lie far higher."], "caution": "The crystal's structure or ground state is in some doubt; see the notes after the results.", "structure": {"cell": {"a": 5.85, "c": 4.309}, "sites": [["La", "1a", 0, 0, 0], ["Mg", "3g", 0.5, 0, 0.5], ["Pd", "2c", "1/3", "2/3", 0]], "relaxed_in": "r²SCAN", "starting_structure": "a calculated one from the Alexandria database"}, "values": {"unscreened_plasma_energy_of_free_electrons_eV": 4.33, "least_unscreened_plasma_energy_over_polarisations_eV": 3.46, "polarisation_of_plasmon_and_onset": "along c", "lowest_plasmon_eV": 7.93, "interband_onset_eV": null, "reflectance_percent": {"450 nm": 44, "550 nm": 56, "633 nm": 67, "650 nm": 69}, "permittivity_at_633_nm": {"ε1": -8.9, "ε2": 9.1}, "interband_ε2": {"0.5 eV": 91, "0.75 eV": 51, "1 eV": 35, "1.25 eV": 28, "1.5 eV": 18, "2 eV": 8.6, "3 eV": 8.4, "5 eV": 4.6}, "plasmonic_quality_−ε1/ε2_at_633_nm": 0.98, "colour_CIELAB": {"L*": 80, "a*": 5, "b*": 13, "C*": 14}, "sunlight_absorbed_by_an_opaque_piece_percent": 34, "daylight_through_a_10_nm_film_percent": 45, "width_of_hyperbolic_range_eV": 0.0, "absorption_of_a_small_sphere_in_water_um2_per_um3": {"400 to 700 nm": 28, "700 to 1350 nm": 4.1}, "mean_interband_ε2_from_800_to_2500_nm": 41}, "ground_state": {"method": "r²SCAN", "program": "dft", "energy_above_hull_meV_per_atom": 50, "magnetic_order": "ferromagnetic"}, "notes_on_the_results": {"notes": ["The free electrons' plasma energy is 4.33 eV (3.5 across c and 5.7 along c). The plasmon is given for light polarised along c, where the crystal conducts best. With the transitions between bands, the lowest plasmon lies at 7.93 eV, where that polarisation's ε₁ rises through zero and ε₂, with the free electrons' part, is 1.6. By axis, the lowest plasmons are: none under 8 eV (a zero at 2.92 eV is too damped) across c and 7.93 eV along c.", "Up to 8 eV, the mean ε₂ of the transitions between bands has a local peak of 9.1 at 3.8 eV. For light polarised along c, the ε₂ of the transitions between bands is already over 1 at 0.3 eV, the lowest energy that is looked at, so no onset is given. A clear window, in which it stays under 1 just above the plasmon, is looked for only where the plasmon lies under 5 eV.", "At 633 nm, by axis, ε is −7.2 + 10i across c and −12 + 6.9i along c. Depending on the polarisation, it reflects 61% across c and 78% along c, a contrast of 16 points by the unrounded values.", "The absorption of a small sphere of it in water has no strong, clear peak between 0.5 and 5 eV, but rises to 115 μm² per μm³ by 5 eV. The sphere's plasmon needs ε₁ near −3.5 and a small ε₂.", "From 2.92 eV to 3.23 eV, ε₁ is negative for one polarisation and positive for another, and that is the widest of several such stretches. But to count as hyperbolic it has to be larger in size than ε₂ in both, and no such range is 0.05 eV wide. Within that stretch it comes nearest at 3.12 eV, where ε is 0.13 + 9.3i across c and −2.6 + 7.3i along c.", "The remaining notes are on the crystal's structure and ground state.", "Another structure of this formula, one from Alexandria in space group P6/mmm too but with its atoms arranged differently, lies 29 meV per atom below the crystal.", "DFT often gives a metal weak moments that the real one lacks, so this one's may not be real."]}, "run_times": {"this_property": ["r²SCAN single point with independent-particle optics (6 atoms, 972 k-points, 100 bands, k·p interpolation between the k-points, spin-polarised): 3.0 min on 4 vCPUs (Intel Xeon)."]}}